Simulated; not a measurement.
{"formula": "YZrW4", "space_group": "F-43m", "property": "orbital make-up of the electronic states", "method": {"name": "r²SCAN, with Löwdin's projections of the states", "program": "our DFT code", "known_error": "In our tests on 61 crystals, our DFT code and VASP agreed within 0.05 eV on a centre and 1 point on a share nine times in ten, but another choice of orbitals often changes a share by 10 to 60% of itself, and typically moves a centre by 0.1 eV, or by 0.3 for an early metal's d and 0.7 for a metal's p."}, "notes": ["Our DFT code projects the states on free atoms' orbitals, made orthogonal by Löwdin's method, and our own script averages over energy, so counts and shares are approximate.", "A shell's centre is the mean energy of the middle 80% of its filled states, over all its element's atoms, and its marks are the means around their 10% and 90% points. Its count includes its share of the bonds, so a formally empty shell has one too.", "Energies are from the Fermi level, and states are counted down to −17 eV. A shell may have gaps between its marks, so its centre is a mean and needn't be a level. Weight in a distant band can pull a mark far out, and the centre too.", "Densities of states are of both spins, and are converged to about 5%, except beside narrow peaks and in dips. Those at the Fermi level are averaged over about 0.1 eV, so beside a steep edge they take in its tail.", "The rest of the states lies in shells that aren't named, such as most elements' outer s, or in no orbital, as between the atoms. Most metals' empty p shells aren't projected on, so their neighbours' counts and shares take in part of that weight.", "The d shell of Y is wide enough to take in part of the neighbours' states, so its weight in the filled states and at the Fermi level can be too high.", "These states are calculated without spin–orbit coupling, which would split W 5d."], "values": {"filled_shells": {"Y 4d": {"electrons_per_atom": 2.2, "centre_eV": -1.6, "lower_mark_eV": -4.0, "upper_mark_eV": -0.3}, "Zr 4d": {"electrons_per_atom": 2.9, "centre_eV": -1.36, "lower_mark_eV": -3.7, "upper_mark_eV": -0.2}, "W 5d": {"electrons_per_atom": 5.0, "centre_eV": -1.96, "lower_mark_eV": -3.8, "upper_mark_eV": -0.5}}, "states_at_the_fermi_level_per_eV_per_atom": 0.72, "mean_states_per_eV_per_atom_in_ranges_from_the_fermi_level": {"−1.5 to 0 eV": 1.32, "−0.3 to 0 eV": 1.03, "0 to 0.3 eV": 0.53, "0 to 1.5 eV": 0.51}, "shares_at_the_fermi_level_percent": {"W 5d": 48, "Zr 4d": 22, "Y 4d": 13, "the rest": 17}, "states_at_the_fermi_level_per_eV_per_atom_of_its_element": {"Y 4d": 0.57, "Zr 4d": 0.95, "W 5d": 0.52}}, "structure": {"cell": {"a": 7.72}, "sites": [["Y", "4a", 0, 0, 0], ["Zr", "4c", 0.25, 0.25, 0.25], ["W", "16e", 0.6252, 0.6252, 0.6252]], "relaxed_in": "r²SCAN", "starting_structure": "a calculated one from the Alexandria database"}, "ground_state": {"method": "r²SCAN", "program": "our DFT code", "energy_above_hull_meV_per_atom": 127, "magnetic_order": "none"}, "notes_on_the_results": {"notes": ["Within 1.5 eV of the Fermi level the density of states, per eV and atom and averaged over about 0.1 eV, is highest (1.64) at −0.45 eV. It stays above half of that from −2.28 to −0.08 eV, which reaches beyond those 1.5 eV. Within 1.5 eV of the Fermi level it is lowest (0.37) at +0.60 eV."]}, "run_times": {"this_property": ["Our DFT code, r²SCAN single point with density of states (6 atoms, 8×8×8 k-mesh, 15×15×15 k-mesh for the density of states): 43 s on 4 vCPUs (Intel Xeon)."]}}